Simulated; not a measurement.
{"formula": "RbZnIn2Br5", "space_group": "I4/mcm", "property": "spin–orbit splittings at the band edges", "method": {"name": "r²SCAN with spin–orbit coupling", "program": "dft", "known_error": "In our tests on 11 semiconductors with no atom heavier than tellurium, r²SCAN's split-off energies were typically 5% under the measured ones (in Carrier and Wei, arXiv:cond-mat/0403409), while its gaps are usually too narrow, and its spin splittings have had only one test against measurement (Sakano et al., arXiv:1205.3005)."}, "notes": ["The bands, and so the gap, were made self-consistent with spin–orbit coupling, with no atom moved.", "The crystal has an inversion, which with time reversal keeps every level twofold, so no band's spins are split.", "Coordinates of k are in the reciprocal axes of the conventional cell.", "The remaining notes are on the crystal's structure and ground state.", "The gap of a halide in r²SCAN+rVV10 is typically 25 to 35% too narrow, by our tests."], "structure": {"cell": {"a": 8.526, "c": 15.334}, "sites": [["Rb", "4a", 0, 0, 0.25], ["Zn", "4b", 0, 0.5, 0.25], ["In", "8h", 0.1528, 0.6528, 0], ["Br", "4c", 0, 0, 0], ["Br", "16l", 0.1569, 0.6569, 0.3476]], "relaxed_in": "r²SCAN+rVV10", "starting_structure": "a calculated one from the Alexandria database"}, "values": {"r²SCAN_gap_without_the_coupling_eV": 2.34, "r²SCAN_gap_with_the_coupling_eV": 2.27, "valence_top_at": "near k = (0, 0, 0.96)", "conduction_bottom_at": "near k = (0, 0, 0.96)", "valence_spin_splitting_meV": 0, "valence_spin_splitting_coefficient_α_eV_Å": 0, "conduction_spin_splitting_meV": 0, "conduction_spin_splitting_coefficient_α_eV_Å": 0}, "ground_state": {"method": "r²SCAN+rVV10", "program": "dft", "energy_above_hull_meV_per_atom": 0, "magnetic_order": "none"}, "notes_on_the_results": {"notes": ["Without the coupling, neither edge is a threefold level that lies clear of the other bands, so no split-off energy is given."]}, "run_times": {"this_property": ["r²SCAN single point, 2 runs (18 atoms): 5 s (16 k-points) and 7 s (75 k-points) on 4 vCPUs (AMD EPYC).", "r²SCAN single point with band energies (18 atoms, 16 k-points, bands at 38 k-points): 6 s on 16 vCPUs (AMD EPYC).", "r²SCAN single point with band energies (18 atoms, 16 k-points, bands at 11 k-points): 8 s on 4 vCPUs (AMD EPYC).", "r²SCAN+SOC single point with band energies (18 atoms, 16 k-points, with a search for the band edges over many further k-points): 3.0 min on 16 vCPUs (Intel Xeon).", "Together these used 50 vCPU-minutes."]}}